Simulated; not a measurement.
{"formula": "NaGaH3", "space_group": "P2_1/c", "property": "electric field gradients and quadrupole couplings", "method": {"name": "r²SCAN", "program": "dft", "known_error": "In our tests on 74 crystals, 83 quadrupole couplings of various elements lay typically 10% from the measured ones, and within 25% four times in five, though small ones can be far off."}, "notes": ["The gradients are for atoms at rest. Vzz is the tensor's principal value of largest size. A coupling is the size of eQVzz/h, for the isotope's tabulated quadrupole moment Q (Stone, IAEA, INDC(NDS)-0833, 2021). A site's number counts its element's sites in the structure's order.", "Our tests had no ²H.", "The remaining notes are on the crystal's structure and ground state.", "The gap in r²SCAN is typically 20 to 30% too narrow, by our tests."], "caution": "Some of these results are doubtful; see the notes after them.", "values": {"sites": {"Na": {"Vzz_1e21_V_per_m2": 0.38, "asymmetry": 0.59, "isotope": "23Na", "quadrupole_coupling_size_MHz": 0.966, "highest_NQR_line_MHz": 0.51}, "Ga": {"Vzz_1e21_V_per_m2": -4.44, "asymmetry": 0.86, "Vzz_axis": "at 57° to the line to its nearest atom, an H", "isotope": "69Ga", "quadrupole_coupling_size_MHz": 18.4, "highest_NQR_line_MHz": 10.3}, "H1": {"Vzz_1e21_V_per_m2": 0.94, "asymmetry": 0.26, "isotope": "2H", "quadrupole_coupling_size_MHz": 0.065, "highest_NQR_line_MHz": 0.053}, "H2": {"Vzz_1e21_V_per_m2": 0.89, "asymmetry": 0.04, "isotope": "2H", "quadrupole_coupling_size_MHz": 0.062, "highest_NQR_line_MHz": 0.047}, "H3": {"Vzz_1e21_V_per_m2": 0.96, "asymmetry": 0.14, "isotope": "2H", "quadrupole_coupling_size_MHz": 0.067, "highest_NQR_line_MHz": 0.052}}}, "structure": {"cell": {"a": 5.919, "b": 4.987, "c": 10.027, "beta": 106.56}, "sites": [["Na", "4e", 0.2054, 0.1375, 0.1738], ["Ga", "4e", 0.3404, 0.636, 0.4264], ["H", "4e", 0.1559, 0.0268, 0.8033], ["H", "4e", 0.1647, 0.7374, 0.0051], ["H", "4e", 0.4322, 0.6295, 0.8462]], "relaxed_in": "r²SCAN", "starting_structure": "a calculated one from the Alexandria database"}, "ground_state": {"method": "r²SCAN", "program": "dft", "energy_above_hull_meV_per_atom": 8, "magnetic_order": "none"}, "notes_on_the_results": {"notes": ["By Löwdin's projections, Ga's p orbital along the axis of Vzz holds 0.88 electrons, and the two across it 0.71 each on average. These counts move charge from anions to cations, so they compare only between sites with like neighbours, and to about 0.03 electron. In our tests an imbalance of under 0.2 electron followed the gradient poorly.", "Where the asymmetry is near 1, Vzz's sign and axis say little."]}, "run_times": {"this_property": ["r²SCAN single point with electric field gradients (20 atoms, 140 k-points): 7 s on 16 vCPUs (Intel Xeon).", "r²SCAN single point (20 atoms, 140 k-points): 9 s on 16 vCPUs (Intel Xeon).", "Together these used 4.3 vCPU-minutes."]}}